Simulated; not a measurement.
{"formula": "LiV3O6(TeO3)2", "space_group": "P-1", "property": "spin–orbit splittings at the band edges", "method": {"name": "r²SCAN with spin–orbit coupling", "program": "dft", "known_error": "In our tests on 11 semiconductors with no atom heavier than tellurium, r²SCAN's split-off energies were typically 5% under the measured ones (in Carrier and Wei, arXiv:cond-mat/0403409), while its gaps are usually too narrow, and its spin splittings have had only one test against measurement (Sakano et al., arXiv:1205.3005)."}, "notes": ["The bands, and so the gap, were made self-consistent with spin–orbit coupling, with no atom moved.", "The crystal has an inversion, which with time reversal keeps every level twofold, so no band's spins are split.", "Coordinates of k are in the reciprocal axes of the conventional cell.", "The remaining notes are on the crystal's structure and ground state.", "In our tests on thirteen oxides of pentavalent V, the gap in r²SCAN was from 13% narrower than the measured one to 30% wider, and more often wider."], "structure": {"cell": {"a": 6.208, "b": 7.189, "c": 10.637, "alpha": 92.16, "beta": 93.18, "gamma": 104.29}, "sites": [["Li", "2i", 0.2101, 0.2495, 0.3926], ["V", "2i", 0.3385, 0.7874, 0.7483], ["V", "2i", 0.3806, 0.8052, 0.083], ["V", "2i", 0.3856, 0.7725, 0.4204], ["Te", "2i", 0.1338, 0.1781, 0.7105], ["Te", "2i", 0.1692, 0.2192, 0.0935], ["O", "2i", 0.0909, 0.9045, 0.7098], ["O", "2i", 0.1468, 0.8733, 0.3845], ["O", "2i", 0.1525, 0.9487, 0.0946], ["O", "2i", 0.1807, 0.5761, 0.7449], ["O", "2i", 0.2061, 0.6004, 0.0776], ["O", "2i", 0.2749, 0.5477, 0.4088], ["O", "2i", 0.2948, 0.2211, 0.5654], ["O", "2i", 0.3621, 0.2683, 0.9611], ["O", "2i", 0.3767, 0.8799, 0.9068], ["O", "2i", 0.3754, 0.2745, 0.235], ["O", "2i", 0.4182, 0.8417, 0.5816], ["O", "2i", 0.4796, 0.844, 0.2456]], "relaxed_in": "r²SCAN", "starting_structure": "a measured one from the Crystallography Open Database"}, "values": {"r²SCAN_gap_without_the_coupling_eV": 2.15, "r²SCAN_gap_with_the_coupling_eV": 2.15, "valence_top_at": "zone-boundary point k = (0.5, −0.5, 0)", "conduction_bottom_at": "zone-boundary point k = (0.5, −0.5, 0)", "valence_spin_splitting_meV": 0, "valence_spin_splitting_coefficient_α_eV_Å": 0, "conduction_spin_splitting_meV": 0, "conduction_spin_splitting_coefficient_α_eV_Å": 0}, "ground_state": {"method": "r²SCAN", "program": "dft", "energy_above_hull_meV_per_atom": 0, "magnetic_order": "none"}, "notes_on_the_results": {"notes": ["Without the coupling, neither edge is a threefold level that lies clear of the other bands, so no split-off energy is given."]}, "run_times": {"this_property": ["r²SCAN+SOC single point with band energies (36 atoms, 24 k-points, with a search for the band edges over many further k-points): 40 s on 16 vCPUs (AMD EPYC)."]}}